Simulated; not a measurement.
{"series": "Responses to fields and strains: HfO2 with n Cd on cation sites and n anion vacancies, in a cell of 32 formula units, stress-free", "what_changes": "the number n", "about": "These values are gathered from the members' own records, and the series may have further members that aren't given here. A pair of members is compared in the methods that have both. The methods disagree on it if two put it in opposite orders, each by more than any stated margin, and it's otherwise too close to tell if one is within that margin. Signs are counted likewise. A percentage is null where the mean size is within the margin. Agreement between methods doesn't show that they're right.", "quantities": [{"quantity": "the polar phase's mean static permittivity", "methods_and_checks": ["DFT, for one domain at 0 K, from structures that the learned potential PET-MAD proposed. Each functional has its own relaxations. Against measurements, the static permittivity of stress-free cells in r²SCAN+rVV10 had errors of −31 to +145% (8 values) in HfO2 and its alloys and −11 to +27% (6 values) in ZrO2 and its alloys."], "members": [{"member": "n = 0 (Hf32O64)", "r²SCAN+rVV10": 20.9, "r²SCAN": 21.6, "PBEsol": 22.3, "LDA": 21.1, "HSE06": 20.8}, {"member": "n = 1 (Hf31CdO63)", "r²SCAN+rVV10": 20.8, "r²SCAN": 21.4, "PBEsol": 22.1, "LDA": 21.0, "HSE06": 20.7}, {"member": "n = 2 (Hf30Cd2O62)", "r²SCAN+rVV10": 20.5, "r²SCAN": 21.1, "PBEsol": 21.8, "LDA": 20.7, "HSE06": 20.4}, {"member": "n = 3 (Hf29Cd3O61)", "r²SCAN+rVV10": 23.6, "r²SCAN": 24.5, "PBEsol": 23.6, "LDA": 22.3, "HSE06": 22.6}], "agreement": {"margin": 0.2, "all methods": {"on_each_member's_sign": {"agree": 4, "disagree": 0}, "on_each_pair's_order": {"agree": 5, "disagree": 0, "too_close_to_tell": 1}}, "r²SCAN against r²SCAN+rVV10": {"on_each_member's_sign": {"agree": 4, "disagree": 0}, "on_each_pair's_order": {"agree": 5, "disagree": 0, "too_close_to_tell": 1}, "mean_difference": 0.7, "mean_absolute_difference_as_percent_of_the_mean_size": 3.3, "mean_absolute_difference_in_changes_between_members_as_percent_of_their_mean_size": 10.6}, "PBEsol against r²SCAN+rVV10": {"on_each_member's_sign": {"agree": 4, "disagree": 0}, "on_each_pair's_order": {"agree": 5, "disagree": 0, "too_close_to_tell": 1}, "mean_difference": 1.0, "mean_absolute_difference_as_percent_of_the_mean_size": 4.7, "mean_absolute_difference_in_changes_between_members_as_percent_of_their_mean_size": 44.7}, "LDA against r²SCAN+rVV10": {"on_each_member's_sign": {"agree": 4, "disagree": 0}, "on_each_pair's_order": {"agree": 5, "disagree": 0, "too_close_to_tell": 1}, "mean_difference": -0.175, "mean_absolute_difference_as_percent_of_the_mean_size": 2.2, "mean_absolute_difference_in_changes_between_members_as_percent_of_their_mean_size": 47.9}, "HSE06 against r²SCAN+rVV10": {"on_each_member's_sign": {"agree": 4, "disagree": 0}, "on_each_pair's_order": {"agree": 5, "disagree": 0, "too_close_to_tell": 1}, "mean_difference": -0.325, "mean_absolute_difference_as_percent_of_the_mean_size": 1.5, "mean_absolute_difference_in_changes_between_members_as_percent_of_their_mean_size": 28.7}}}, {"quantity": "the polar phase's e33, in C/m²", "methods_and_checks": ["DFT, for one domain at 0 K, from structures that the learned potential PET-MAD proposed. Each functional has its own relaxations. Signs are for an axis along the polarisation, as counted from the fluorite structure. This quantity wasn't checked against measurements in HfO2 or ZrO2."], "members": [{"member": "n = 0 (Hf32O64)", "r²SCAN+rVV10": -1.4, "r²SCAN": -1.27, "PBEsol": -1.34, "LDA": -1.47, "HSE06": -1.3}, {"member": "n = 1 (Hf31CdO63)", "r²SCAN+rVV10": -1.26, "r²SCAN": -1.13, "PBEsol": -1.19, "LDA": -1.33}, {"member": "n = 2 (Hf30Cd2O62)", "r²SCAN": -1.0, "PBEsol": -1.07, "LDA": -1.22, "HSE06": -1.0}, {"member": "n = 3 (Hf29Cd3O61)", "r²SCAN": -0.98, "PBEsol": -1.0, "HSE06": -0.85}]}, {"quantity": "the polar phase's d33 with its plane clamped, in pm/V", "methods_and_checks": ["DFT, for one domain at 0 K, from structures that the learned potential PET-MAD proposed. Each functional has its own relaxations. Signs are for an axis along the polarisation, as counted from the fluorite structure. This quantity wasn't checked against measurements in HfO2 or ZrO2."], "members": [{"member": "n = 0 (Hf32O64)", "r²SCAN+rVV10": -3.42, "r²SCAN": -3.1, "PBEsol": -3.42, "LDA": -3.64, "HSE06": -3.11}, {"member": "n = 1 (Hf31CdO63)", "r²SCAN+rVV10": -3.18, "r²SCAN": -2.84, "PBEsol": -3.15, "LDA": -3.38}, {"member": "n = 2 (Hf30Cd2O62)", "r²SCAN": -2.61, "PBEsol": -2.94, "LDA": -3.2, "HSE06": -2.56}, {"member": "n = 3 (Hf29Cd3O61)", "r²SCAN": -2.37, "PBEsol": -2.77, "LDA": -3.08, "HSE06": -2.17}]}, {"quantity": "the tetragonal phase's mean static permittivity", "methods_and_checks": ["DFT, for one domain at 0 K, from structures that the learned potential PET-MAD proposed. Each functional has its own relaxations. Against measurements, the static permittivity of stress-free cells in r²SCAN+rVV10 had errors of −31 to +145% (8 values) in HfO2 and its alloys and −11 to +27% (6 values) in ZrO2 and its alloys."], "members": [{"member": "n = 0 (Hf32O64)", "r²SCAN+rVV10": 79.6, "r²SCAN": 122.1, "PBEsol": 85.4, "LDA": 56.2, "HSE06": 81.3}, {"member": "n = 1 (Hf31CdO63)", "note": "In r²SCAN, PBEsol and HSE06 the tetragonal cell has distorted with the cell's own period, and only 44 to 66% of the Hf and Zr that could have eight bonds keep them. That can halve its permittivity. The other methods are in a less distorted form. In r²SCAN+rVV10 the tetragonal cell would deform if it were wholly free, so its permittivity is only that of a held cell. The other methods weren't tested for that. The tetragonal phase's ions don't respond linearly to fields of ±1 MV/cm in r²SCAN+rVV10, so its linear values may hold only for much smaller ones. The tetragonal phase's atoms moved further after its cell was relaxed, which leaves a stress of 0.5 GPa in r²SCAN and 0.7 GPa in PBEsol.", "PBEsol": 79.2, "LDA": 59.9, "HSE06": 31.7}, {"member": "n = 2 (Hf30Cd2O62)", "note": "In every method the tetragonal cell has distorted with the cell's own period, and only 31 to 40% of the Hf and Zr that could have eight bonds keep them. That can halve its permittivity.", "r²SCAN+rVV10": 26.4, "r²SCAN": 27.9, "PBEsol": 28.0, "LDA": 26.5, "HSE06": 27.8}, {"member": "n = 3 (Hf29Cd3O61)", "note": "In every method the tetragonal cell has distorted with the cell's own period, and only 39 to 55% of the Hf and Zr that could have eight bonds keep them. That can halve its permittivity. The tetragonal phase's ions don't respond linearly to fields of ±1 MV/cm in r²SCAN+rVV10, so its linear values may hold only for much smaller ones.", "r²SCAN+rVV10": 30.9, "r²SCAN": 29.6, "PBEsol": 31.2, "LDA": 27.9, "HSE06": 35.1}]}, {"quantity": "the monoclinic phase's mean static permittivity", "methods_and_checks": ["DFT, for one domain at 0 K, from structures that the learned potential PET-MAD proposed. Each functional has its own relaxations. Against measurements, the static permittivity of stress-free cells in r²SCAN+rVV10 had errors of −31 to +145% (8 values) in HfO2 and its alloys and −11 to +27% (6 values) in ZrO2 and its alloys."], "members": [{"member": "n = 0 (Hf32O64)", "r²SCAN+rVV10": 17.3, "r²SCAN": 17.6, "PBEsol": 18.2, "LDA": 17.5, "HSE06": 17.0}, {"member": "n = 1 (Hf31CdO63)", "r²SCAN+rVV10": 17.1, "r²SCAN": 17.5, "PBEsol": 18.1, "LDA": 17.3, "HSE06": 16.8}, {"member": "n = 2 (Hf30Cd2O62)", "r²SCAN+rVV10": 17.0, "r²SCAN": 17.4, "PBEsol": 17.9, "LDA": 17.1, "HSE06": 16.9}, {"member": "n = 3 (Hf29Cd3O61)", "r²SCAN+rVV10": 17.2, "r²SCAN": 17.9, "PBEsol": 18.6, "LDA": 17.5, "HSE06": 17.0}], "agreement": {"margin": 0.2, "all methods": {"on_each_member's_sign": {"agree": 4, "disagree": 0}, "on_each_pair's_order": {"agree": 0, "disagree": 0, "too_close_to_tell": 6}}, "r²SCAN against r²SCAN+rVV10": {"on_each_member's_sign": {"agree": 4, "disagree": 0}, "on_each_pair's_order": {"agree": 0, "disagree": 0, "too_close_to_tell": 6}, "mean_difference": 0.45, "mean_absolute_difference_as_percent_of_the_mean_size": 2.6, "mean_absolute_difference_in_changes_between_members_as_percent_of_their_mean_size": null}, "PBEsol against r²SCAN+rVV10": {"on_each_member's_sign": {"agree": 4, "disagree": 0}, "on_each_pair's_order": {"agree": 1, "disagree": 0, "too_close_to_tell": 5}, "mean_difference": 1.05, "mean_absolute_difference_as_percent_of_the_mean_size": 6.1, "mean_absolute_difference_in_changes_between_members_as_percent_of_their_mean_size": null}, "LDA against r²SCAN+rVV10": {"on_each_member's_sign": {"agree": 4, "disagree": 0}, "on_each_pair's_order": {"agree": 1, "disagree": 0, "too_close_to_tell": 5}, "mean_difference": 0.2, "mean_absolute_difference_as_percent_of_the_mean_size": 1.2, "mean_absolute_difference_in_changes_between_members_as_percent_of_their_mean_size": null}, "HSE06 against r²SCAN+rVV10": {"on_each_member's_sign": {"agree": 4, "disagree": 0}, "on_each_pair's_order": {"agree": 0, "disagree": 0, "too_close_to_tell": 6}, "mean_difference": -0.225, "mean_absolute_difference_as_percent_of_the_mean_size": 1.3, "mean_absolute_difference_in_changes_between_members_as_percent_of_their_mean_size": null}}}]}